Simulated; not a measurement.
{"formula": "Cs2AgTaS4", "space_group": "Fddd", "property": "lattice thermal conductivity", "of": {"temperature_K": 300}, "method": {"name": "the phonons' Boltzmann equation with three-phonon, four-phonon and isotope scattering, and wave-like tunnelling between branches, on forces from r²SCAN+rVV10", "program": "The DFT code, phono3py 4.13 and FourPhonon 1.3, with our own scripts for the force constants", "known_error": "In our test of r²SCAN near 300 K on 7 crystals with such strongly damped phonons, it was typically a factor of 1.4 from the measured value, and mostly too low."}, "notes": ["The conductivity is a mean over directions, for the perfect lattice as it is at 0 K, whether or not that survives to this temperature.", "The force constants were fitted to the forces in 86 randomly displaced supercells, with Born charges found by perturbation theory with r²SCAN.", "The strongest bonds set the cubic forces' share, which says little of a loosely held atom.", "The carriers' medians are weighted by the heat that each mode carries, and that of the free path needn't be the product of the other two. These medians follow whichever modes still carry the heat, so more scattering can raise them.", "The carriers' speed along a direction is only its part that way, and the figures that name no direction are of the mean.", "Branches are counted from the lowest at each wavevector.", "The phonons' mesh has 540 wavevectors, and a listed mode's share of the heat is that of all its equivalent wavevectors together. The modes nearest Γ also stand for the longer waves that the mesh misses, so their shares, and those of the lowest frequencies, depend on the mesh. The four-phonon rates are sampled at random, so the lifetime and share of a mode that is scattered mostly that way can be far off.", "Tunnelling between branches is in the conductivity, and is left out of the shares of the heat and of the medians.", "Wavevectors q are in the reciprocal axes of the conventional cell.", "The values leave out spin–orbit coupling.", "The remaining notes are on the crystal's structure and ground state.", "r²SCAN+rVV10 puts Cu's and Ag's filled d levels too high, so such a compound's gap is typically 0.6 to 1.1 eV too narrow, and can close."], "caution": "Some of these results are doubtful; see the notes after them.", "values": {"conductivity_W_per_m_K": 0.47, "conductivity_by_axis_W_per_m_K": {"a": 0.72, "b": 0.34, "c": 0.34}, "isotopically_pure_conductivity_W_per_m_K": 0.47, "conductivity_in_100_nm_grains_W_per_m_K": 0.41, "conductivity_by_axis_within_one_100_nm_grain_W_per_m_K": {"a": 0.67, "b": 0.29, "c": 0.28}, "frequency_below_which_heat_is_carried_in_100_nm_grains_cm-1": {"50%": 30, "90%": 115}, "percent_of_heat_by_the_lowest_three_branches_in_100_nm_grains": 39, "lattice_thermal_diffusivity_mm2_per_s": 0.39, "isochoric_heat_capacity_MJ_per_m3_K": 1.21, "heat_carriers": {"median_free_path_nm": 4.9, "median_speed_km_per_s": 1.3, "median_lifetime_ps": 4.4, "percent_of_heat_capacity_that_carries_half_the_heat": 1.7}, "heat_carriers_along_the_best_direction": {"median_speed_km_per_s": 1.3, "median_lifetime_ps": 2.2, "percent_of_heat_capacity_that_carries_half_the_heat": 1.9}, "heat_carriers_along_the_worst_direction": {"median_speed_km_per_s": 0.88, "median_lifetime_ps": 8.4, "percent_of_heat_capacity_that_carries_half_the_heat": 0.38}, "frequency_below_which_heat_is_carried_cm-1": {"50%": 25, "90%": 100}, "percent_of_heat_by_frequency_cm-1": {"0 to 20": 37, "20 to 40": 27, "40 to 60": 9, "60 to 80": 5, "80 to 100": 11, "100 to 120": 5, "120 to 140": 3, "over 140": 2}, "percent_of_heat_by_branch": {"1": 22, "2": 15, "3": 9, "4": 9, "5": 6, "6": 2, "7 to 48": 38}, "modes_that_carry_the_most_heat": [{"branch": 3, "at": "q = (0, 1/5, 0)", "equivalent_wavevectors": 2, "frequency_cm-1": 11, "speed_km_per_s": 2.3, "lifetime_ps": 42, "percent_of_heat": 3.1}, {"branch": 2, "at": "q = (1/9, 0, 1/3)", "equivalent_wavevectors": 4, "frequency_cm-1": 12, "speed_km_per_s": 1.9, "lifetime_ps": 30, "percent_of_heat": 3.0}, {"branch": 3, "at": "q = (0, 0, 1/3)", "equivalent_wavevectors": 2, "frequency_cm-1": 11, "speed_km_per_s": 2.4, "lifetime_ps": 29, "percent_of_heat": 2.1}, {"branch": 1, "at": "q = (1/9, 0, 0)", "equivalent_wavevectors": 2, "frequency_cm-1": 6, "speed_km_per_s": 1.2, "lifetime_ps": 76, "percent_of_heat": 2.1}, {"branch": 1, "at": "q = (0, 1/5, 1/3)", "equivalent_wavevectors": 4, "frequency_cm-1": 8, "speed_km_per_s": 1.2, "lifetime_ps": 54, "percent_of_heat": 2.0}, {"branch": 2, "at": "q = (1/9, 1/5, 1/3)", "equivalent_wavevectors": 8, "frequency_cm-1": 15, "speed_km_per_s": 1.6, "lifetime_ps": 16, "percent_of_heat": 1.9}, {"branch": 1, "at": "q = (1/9, 1/5, 0)", "equivalent_wavevectors": 4, "frequency_cm-1": 9, "speed_km_per_s": 1.3, "lifetime_ps": 38, "percent_of_heat": 1.8}, {"branch": 4, "at": "q = (1/9, 1/5, 0)", "equivalent_wavevectors": 4, "frequency_cm-1": 25, "speed_km_per_s": 3.0, "lifetime_ps": 6.9, "percent_of_heat": 1.8}], "heat_capacity_weighted_anharmonic_linewidth_percent_of_frequency": 6.3, "cubic_forces_at_classical_thermal_displacements_percent_of_harmonic": 20, "four_phonon_percent_of_heat_carrying_phonons_scattering": 25, "tunnelling_percent_of_conductivity": 23}, "structure": {"origin_choice": 2, "cell": {"a": 5.954, "b": 14.031, "c": 24.372}, "sites": [["Cs", "16g", 0.125, 0.125, 0.4452], ["Ag", "8a", 0.125, 0.125, 0.125], ["Ta", "8b", 0.125, 0.125, 0.625], ["S", "32h", 0.0907, 0.2789, 0.9297]], "relaxed_in": "r²SCAN+rVV10", "starting_structure": "a measured one from the Crystallography Open Database"}, "ground_state": {"method": "r²SCAN+rVV10", "program": "dft", "energy_above_hull_meV_per_atom": 0, "magnetic_order": "none"}, "notes_on_the_results": {"notes": ["The conductivity would be 35% higher without four-phonon scattering, and unchanged in the relaxation-time approximation.", "Our own correction for the longest sound waves, which phono3py's mesh samples poorly, gives 9% of the conductivity.", "The grains' walls are taken to scatter every phonon. The conductivity in grains includes 0.11 W/(m K) of tunnelling, which was calculated again with the walls' scattering added to the modes' widths. The values by axis within one grain include tunnelling.", "Tunnelling isn't calculated again for the mean values without four-phonon scattering and with one isotope of each element, but is held at 0.11 W/(m K).", "By the fitted force constants, the lowest optical mode at Γ is 15 cm⁻¹, with 74% of its kinetic energy on Cs and 15% on S; and the lowest mode of the waves that double the cell, at the zone-boundary point q = (0, 0, 1), is 9 cm⁻¹, with 40% of its kinetic energy on Cs, 26% on Ta, 19% on S and 15% on Ag. Under 40 cm⁻¹ the fit can be off by tens of cm⁻¹, and can hide a weak instability. A mode can be low because its atoms are heavy, so these shares needn't show which atom is held most loosely.", "At 300 K its phonons are strongly damped. Heat then also shifts their frequencies, which is left out, and can change the value by a third or more.", "A separate calculation of its harmonic spectrum, by frozen waves, found no imaginary mode at its own wavevectors."]}, "run_times": {"this_property": ["Drawing of randomly displaced supercells: 2 s on 4 vCPUs (AMD EPYC).", "r²SCAN+rVV10 single point, 90 runs: from 12 s (48 atoms, 6 k-points) to 60 s (80 atoms, 6 k-points) on 16 vCPUs, summing to 39 min.", "r²SCAN DFPT permittivity and Born charges with their ground state (16 atoms, 48 k-points, further k-points of its own for the field's response): 20 s on 16 vCPUs (AMD EPYC).", "phono3py and FourPhonon, phonon Boltzmann transport with three-phonon scattering and randomly sampled four-phonon processes, after a fit of force constants to given forces (16 atoms, 540 three-phonon q-points): 4.6 min on 16 vCPUs (AMD EPYC).", "Together these used 12 vCPU-hours."]}}